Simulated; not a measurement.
{"formula": "K4SiO4", "space_group": "P2_1/c", "property": "band gap", "method": {"name": "HSE06, without phonons or spin–orbit coupling, but for the values that name the coupling", "program": "dft", "known_error": "In our tests on crystals other than halides to which it gave 4 to 6 eV, HSE06 missed 14 measured band gaps by 0.4 eV on average, nearly always too narrow, and 28 edges of absorption by as much, either way."}, "notes": ["HSE06's band edges were sought on its k-mesh, at points where the ground state's bands lie at or near their edges, and where its own levels pointed to a narrower gap. So a place that symmetry doesn't fix is usually taken from those bands, and is only rough.", "Coordinates of k are in the reciprocal axes of the conventional cell."], "structure": {"cell": {"a": 10.34, "b": 6.404, "c": 10.288, "beta": 112.56}, "sites": [["K", "4e", 0.065, 0.0894, 0.2008], ["K", "4e", 0.1582, 0.6112, 0.0801], ["K", "4e", 0.3699, 0.6701, 0.8894], ["K", "4e", 0.4251, 0.1885, 0.7947], ["Si", "4e", 0.2406, 0.131, 0.9885], ["O", "4e", 0.0887, 0.2325, 0.9709], ["O", "4e", 0.219, 0.4995, 0.3434], ["O", "4e", 0.3028, 0.5244, 0.6281], ["O", "4e", 0.3538, 0.1755, 0.5104]], "relaxed_in": "r²SCAN", "starting_structure": "a measured one from the Crystallography Open Database"}, "values": {"band_gap_eV": 4.65, "gap_type": "indirect", "valence_top_at": "near k = (0.5, 0.43, 0)", "conduction_bottom_at": "Γ", "least_direct_gap_eV": 4.7, "least_direct_gap_at": "Γ", "band_gap_with_spin_orbit_eV": 4.65}, "ground_state": {"method": "r²SCAN", "program": "dft", "energy_above_hull_meV_per_atom": 0, "band_gap_eV": 3.67, "magnetic_order": "none"}, "notes_on_the_results": {"notes": ["Spin–orbit coupling doesn't change the gap in r²SCAN on this structure, and so is taken not to change HSE06's."]}, "run_times": {"this_property": ["HSE06 single point with band energies (36 atoms, 12 k-points, bands at 7 k-points): 37 s on 16 vCPUs (AMD EPYC).", "r²SCAN+SOC single point with band energies (36 atoms, 18 k-points, with a search for the band edges over many further k-points): 40 s on 16 vCPUs (AMD EPYC).", "Together these used 21 vCPU-minutes.", "Of these, the runs added for a study of the band edges with spin–orbit coupling (methods run: r²SCAN+SOC) used 11 vCPU-minutes.", "A calculation may also rest on runs that weren't added for it."]}}